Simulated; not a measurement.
{"formula": "Sr2HoReO6", "space_group": "Fm-3m", "property": "band gap", "method": {"name": "HSE06, without phonons or spin–orbit coupling", "program": "our DFT code", "known_error": "In our one test on a magnet of a 4d or 5d metal HSE06's gap was about 2 eV wider than the measured one, and in 44 magnetic insulators of 3d metals it missed by 0.7 eV on average."}, "notes": ["The least direct gap is taken within one spin.", "HSE06's band edges were sought on its k-mesh, at points where the ground state's bands lie at or near their edges, and where its own levels pointed to a narrower gap. So a place that symmetry doesn't fix is usually taken from those bands, and is only rough.", "Real 4f levels can lie within the gap, and absorb light below it.", "HSE06 with spin–orbit coupling isn't set up here for magnets.", "Spin–orbit coupling, which is left out, may change this gap.", "Coordinates of k are in the reciprocal axes of the conventional cell.", "The remaining notes are on the crystal's structure and ground state.", "Ho is calculated as trivalent, with its 4f electrons held in the core, so their moment and levels are left out. Its PAW file is pslibrary's, regenerated with an added f projector that was set by agreement with VASP.", "Without a U, r²SCAN can turn an insulating oxide or halide with moments into a metal.", "The ground state's values with spin–orbit coupling are our DFT code's without it, plus the changes that VASP finds in r²SCAN, since our DFT code can't add it with our PAW files that hold 4f electrons in the core.", "The magnetic orders were compared without spin–orbit coupling, which is strong on Re, and can change which is lowest.", "r²SCAN can give a metal moments that are too large, or that the real one lacks, and can choose the wrong order."], "caution": "Some of these results are doubtful; see the notes after them.", "values": {"band_gap_eV": 0.15, "gap_type": "indirect", "valence_top_at": "X", "conduction_bottom_at": "Γ", "least_direct_gap_eV": 1.3, "least_direct_gap_at": "near k = (0.6, 0.2, 0.2)", "band_gap_with_spin_orbit_eV": null}, "structure": {"cell": {"a": 8.247}, "sites": [["Sr", "8c", 0.25, 0.25, 0.25], ["Ho", "4a", 0, 0, 0], ["Re", "4b", 0.5, 0.5, 0.5], ["O", "24e", 0.2639, 0, 0]], "relaxed_in": "r²SCAN", "starting_structure": "a calculated one from the Materials Project"}, "ground_state": {"method": "r²SCAN", "program": "our DFT code", "energy_above_hull_meV_per_atom": 52, "band_gap_eV": 0.0, "band_gap_with_spin_orbit_eV": 0.0, "magnetic_order_without_4f_moments": "ferromagnetic"}, "notes_on_the_results": {"notes": ["Both edges belong to the majority spin.", "HSE06's state is the lower of two that were found with the d or f orbitals filled differently, by 6 meV per atom.", "HSE06 can hold up moments and open a false gap in a compound of a 4d or 5d metal that is really a metal, as many ruthenates and molybdates are.", "The remaining notes are on the crystal's structure and ground state.", "Spin–orbit coupling takes the ground state's density of states at the Fermi level from 0.34 to 0.26 per eV per atom."]}, "run_times": {"this_property": ["Our DFT code, HSE06 single point with band energies, 2 runs (10 atoms, 5×5×5 k-mesh, bands at 5 k-points, spin-polarised): 4.3 to 5.1 min each on 16 vCPUs (AMD EPYC).", "Our DFT code, PBEsol+U single point, 5 runs (10 atoms, 16 k-points, spin-polarised): 5 to 7 s each on 4 vCPUs (AMD EPYC), summing to 31 s.", "Our DFT code, PBEsol+U search for the lowest filling of the orbitals (10 atoms, 16 k-points, spin-polarised, light settings): 53 s on 4 vCPUs (AMD EPYC).", "Together these used 2.6 vCPU-hours."]}}